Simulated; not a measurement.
{"formula": "C4H8Br2O2Zn", "space_group": "P2_1/c", "property": "relaxed structure and formation energy", "method": {"name": "r²SCAN+rVV10", "program": "dft", "known_error": "On molecular and organic crystals with hydrogen in our tests, none with a Hubbard U, it put 14 formation energies 0.1 eV per atom below their measured enthalpies, and made volumes 5% too small, on average. Its competing phases and elements may have used any of our builds. Put on one zero, their energies agreed within 0.13 meV per atom in nine of ten, but about one magnetic run in fifty ended in another state."}, "notes": ["The hull is built from a list of measured and predicted phases of these elements, in the same method. Most of those were relaxed by a learned potential and then loosely by DFT, which in a few left the potential's cell as it was.", "The formation energy leaves out zero-point energy, which matters with so much hydrogen.", "An organic compound can lie far above the hull and still keep, since its bonds change only over high barriers.", "The groups are judged by their atoms' distances, and leave out bonds to metals.", "A label such as H1 counts that element's sites, in the structure's order.", "Our list of phases has no other structure of this formula, so none was compared.", "The gap in r²SCAN+rVV10 is typically 20 to 30% too narrow, by our tests."], "values": {"formation_energy_eV_per_atom": -0.467, "energy_above_hull_meV_per_atom": 164, "cohesive_energy_eV_per_atom": 3.99, "band_gap_eV": 5.0, "gap_is_direct": true, "least_direct_gap_eV": 5.0, "density_g_per_cm3": 2.59, "volume_Å3_per_atom": 11.84, "magnetic_order": "none", "covalent_groups_of_non_metals_per_formula_unit": {"C4H8O2": 1}, "dimensions_of_bonding": 1, "is_polar": false, "nearest_neighbours_Å": {"H–C": 1.09, "C–O": 1.45, "Zn–O": 2.04, "Zn–Br": 2.31}, "neighbours": {"Zn": "2 O at 2.04 and 2.05 Å (88° apart) and 2 Br at 2.31 Å [ZnO₂Br₂ tetrahedron, angles 88 to 125°]", "H1, H2, H3, H4, H5, H6, H7 and H8": "1 C at 1.09 Å", "C1, C2, C3 and C4": "2 H at 1.09 Å (109 to 110° apart), 1 O at 1.45 Å and 1 C at 1.50 Å (O–C–C 109°)", "O1 and O2": "2 C at 1.45 Å (110 to 111° apart) and 1 Zn at 2.04 to 2.05 Å", "Br1 and Br2": "1 Zn at 2.31 Å"}, "lowest_mixture_of_other_formulas": [{"formula": "H2O", "space_group": "R-3", "share_of_atoms": 0.353, "formation_energy_eV_per_atom": -1.067, "structure_is_from": "the Materials Project"}, {"formula": "CH4", "space_group": "I-43m", "share_of_atoms": 0.294, "formation_energy_eV_per_atom": -0.258, "structure_is_from": "the Materials Project"}, {"formula": "ZnBr2", "space_group": "I4_1/acd", "share_of_atoms": 0.176, "formation_energy_eV_per_atom": -1.011, "structure_is_from": "the Materials Project"}, {"formula": "C", "share_of_atoms": 0.176}], "energy_above_that_mixture_meV_per_atom": 164}, "measured": ["Measured at 150 K: a = 7.133 Å, b = 12.038 Å, c = 11.161 Å and β = 119.66° (Barnes, Acta Crystallographica E, 2004; COD 2203947). The relaxed volume is 3.4% smaller. In the measured cell, the relaxed fractional coordinates put every atom but H within 0.10 Å of its measured place, and every H within 0.26 Å. A measured place of H is often rough, above all where it was found with X-rays, which hardly see H and put it too near the atom that it is bonded to.", "Measured: volume 12.25 Å³/atom (150 K, diffraction)."], "structure": {"cell": {"a": 7.065, "b": 11.779, "c": 11.086, "beta": 119.25}, "sites": [["Zn", "4e", 0.1151, 0.1836, 0.2694], ["H", "4e", 0.1324, 0.5561, 0.8442], ["H", "4e", 0.1464, 0.1326, 0.9787], ["H", "4e", 0.2242, 0.6167, 0.572], ["H", "4e", 0.2382, 0.5066, 0.0173], ["H", "4e", 0.2761, 0.5537, 0.444], ["H", "4e", 0.3545, 0.0805, 0.1415], ["H", "4e", 0.4047, 0.6925, 0.0191], ["H", "4e", 0.4896, 0.6397, 0.902], ["C", "4e", 0.1765, 0.5498, 0.4941], ["C", "4e", 0.1912, 0.0655, 0.0562], ["C", "4e", 0.2783, 0.5279, 0.9363], ["C", "4e", 0.4523, 0.6169, 0.9838], ["O", "4e", 0.045, 0.0705, 0.1129], ["O", "4e", 0.3521, 0.0742, 0.3986], ["Br", "4e", 0.1818, 0.6817, 0.1955], ["Br", "4e", 0.2878, 0.1545, 0.7544]], "relaxed_in": "r²SCAN+rVV10", "before_relaxation": {"source": "a measured one from the Crystallography Open Database", "space_group": "P2_1/c", "cell": {"a": 7.133, "b": 12.038, "c": 11.161, "beta": 119.66}, "sites": [["Zn", "4e", 0.1137, 0.1798, 0.2694], ["H", "4e", 0.1406, 0.5519, 0.8685], ["H", "4e", 0.1504, 0.1205, 0.9836], ["H", "4e", 0.2214, 0.6061, 0.5702], ["H", "4e", 0.2599, 0.5083, 0.0249], ["H", "4e", 0.2745, 0.5536, 0.4582], ["H", "4e", 0.3388, 0.0781, 0.1304], ["H", "4e", 0.404, 0.6822, 0.0125], ["H", "4e", 0.4667, 0.6322, 0.9037], ["C", "4e", 0.1762, 0.5493, 0.4969], ["C", "4e", 0.1892, 0.0636, 0.0562], ["C", "4e", 0.28, 0.5253, 0.9452], ["C", "4e", 0.4491, 0.6139, 0.984], ["O", "4e", 0.0443, 0.0709, 0.1111], ["O", "4e", 0.3478, 0.074, 0.4032], ["Br", "4e", 0.1844, 0.6795, 0.2005], ["Br", "4e", 0.2852, 0.1615, 0.7549]]}}, "notes_on_the_results": {"notes": ["DFT reaches this structure both by itself and after a learned potential has taken the relaxation's first steps. No distortion of lower symmetry was looked for, except any that an order of spins or orbitals brings, so the crystal may be unstable against one.", "The strongest bonds, judged by their lengths, form chains, and the shortest contact between those is H–H at 2.78 Å. Between atoms other than H it is C–Br at 3.65 Å.", "The formation energy is relative to hcp Zn, H₂ molecules, graphite, O₂ molecules and solid Br₂.", "The relaxed crystal is itself among the listed phases, and the Materials Project or the COD lists a sample in its space group.", "No moments survive from a start with parallel spins.", "The band gap is direct, at Γ. The valence bands are as high at a point near k = (0.06, 0.06, −0.35), to within 0.01 eV. Here k is in the reciprocal axes of the conventional cell."]}, "run_times": {"relaxation_and_ground_state": ["The learned potential PET-MAD, first guess at the structure, which DFT may not use (68 atoms): 18 s on 4 vCPUs (Intel Xeon).", "r²SCAN+rVV10 single point, 2 runs (68 atoms, 12 k-points, spin-polarised): 21 to 22 s each on 16 vCPUs (AMD EPYC).", "r²SCAN+rVV10 relaxation, 4 runs (68 atoms): from 12 s (12 k-points, 4 steps) to 33 s (12 k-points, 10 steps) on 16 vCPUs (AMD EPYC), summing to 97 s.", "r²SCAN+rVV10 single point with band energies, 2 runs (68 atoms, 12 k-points): 15 s (bands at 15 k-points) and 31 s (bands at 57 k-points) on 16 vCPUs (AMD EPYC).", "Together these used 51 vCPU-minutes."]}}